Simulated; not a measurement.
{"formula": "PbZrO3", "space_group": "Pbam", "property": "point defect", "of": {"defect": "Tl on Pb's site", "site": ["Pb", "4h", 0.1936, 0.1243, 0.5]}, "method": {"name": "DD-RSH-CAM supercell at one k-point, with the atoms relaxed from where r²SCAN left them after a search in PBEsol, and corrected for its size, with r²SCAN's changes of energy in a larger supercell of 160 atoms", "program": "VASP 6.6.1, with our DFT code for the band gap and the permittivities, and pydefect 0.10.1 for the correction", "known_error": "Four deep acceptors' levels were 0.4 to 1.2 eV deeper than measured; those tests had no larger supercell and no relaxation in the hybrid."}, "notes": ["VASP then relaxed the perfect cell and four of the defect's structures in DD-RSH-CAM, on the same lattice. The perfect cell's atoms moved by up to 0.09 Å, which gained 0.22 eV, and the defect's structures were given the same moves beforehand. The valence-band top is the perfect cell's highest level, moved by r²SCAN's step from its k-point to the true top. The gap of 4.38 eV is DD-RSH-CAM's by our DFT code on r²SCAN's structure, plus the 0.04 eV by which relaxing widened it at the cell's k-point. These values leave out spin–orbit coupling, which narrows the ground state's gap by 0.29 eV. DD-RSH-CAM's share of exact exchange falls from 100% at short range to 18% at long range, which is the inverse of the crystal's electronic permittivity, and is half way between at 0.4 Å. Where a band edge is made of d levels whose shell isn't full, DD-RSH-CAM's gap can be far too wide: by 1 to 3 eV in the monoxides from MnO to NiO (Liu et al., 2020, J. Phys.: Condens. Matter 32, 015502). In our tests it is 0.7 eV too wide in TiO₂, whose shell is empty, and in LiCoO₂, whose cobalt has no moment, it is 6.5 eV where HSE06 gives 4.2.", "Spin–orbit coupling is left out, and could move a level in the 6p shell of Tl by half an eV or more, though hardly one in its 6s shell.", "Only the nearest neighbours are listed, so longer bonds may be left out. An element's sites are numbered in the order in which the structure lists them.", "The remaining notes are on the crystal's structure and ground state.", "The gap in r²SCAN is typically 20 to 30% too narrow, by our tests.", "With spin–orbit coupling a gap in r²SCAN is usually too narrow, so it needn't be nearer the real one than the gap without."], "caution": "Some of these results are doubtful; see the notes after them.", "structure": {"cell": {"a": 5.917, "b": 11.825, "c": 8.221}, "sites": [["Pb", "4g", 0.2027, 0.1302, 0], ["Pb", "4h", 0.1936, 0.1243, 0.5], ["Zr", "8i", 0.2397, 0.3762, 0.2504], ["O", "4e", 0, 0, 0.2964], ["O", "4f", 0, 0.5, 0.269], ["O", "4g", 0.1987, 0.9031, 0], ["O", "4h", 0.2233, 0.8444, 0.5], ["O", "8i", 0.0328, 0.2383, 0.2205]], "relaxed_in": "r²SCAN", "starting_structure": "a measured one from the Crystallography Open Database"}, "values": {"host_band_gap_eV": 4.38, "stable_charges": [1, -1], "transition_levels": [{"charges": "+1/-1", "above_valence_band_eV": 1.44, "below_conduction_band_eV": 2.94}]}, "ground_state": {"method": "r²SCAN", "program": "our DFT code", "energy_above_hull_meV_per_atom": 34, "magnetic_order": "none"}, "notes_on_the_results": {"notes": ["Charges from +1 to −1 were calculated, in a supercell of 80 atoms whose images lie 10.1 Å apart. There, at one mean-value k-point, away from Γ, VASP relaxed 24 defect structures with PBEsol, and then, with r²SCAN, the best at each charge that the defect held. A relaxation stops, often at its first step in the second functional, once it is predicted to gain under 4 meV more in the first or 8 meV in the second, and that gain is counted. One that runs out of steps may have up to 50 meV left. The size correction (after Kumagai and Oba) uses a static permittivity of 45 to 153 by axis. Each of two sites of Pb had its own search through the charges. The numbers here are for the site Pb2, on which the defect costs least in r²SCAN, to within 0.05 eV, at a charge of +1.", "With r²SCAN, VASP also relaxed the states that are stable or nearly so in a larger supercell, of 160 atoms whose images lie 14.4 Å apart, and corrected them likewise. That changed their energies by +0.03 eV at +1, +0.02 eV at 0 and 0.00 eV at −1. DD-RSH-CAM wasn't run in that cell, and its energies at those charges are given the same changes.", "As the Fermi level rises through the gap, the defect's charge goes from +1 to −1. (+1/−1) lies 1.44 eV above the valence-band top and 2.94 eV below the conduction-band bottom. It takes more than one electron at once (negative U), and there the charge 0 lies 0.33 eV higher.", "Counting from the valence-band top, the study from r²SCAN's energies, in HSE06's gap of 3.9 eV, has (+1/−1) at 0.99 eV. That puts (+1/−1) 2.86 eV below HSE06's conduction-band bottom.", "At a charge of −1, it has 12 O at 2.74 to 3.26 Å, where Pb had 9 O at 2.41 to 3.26 Å, and lies 0.3 Å off the site. At a charge of +1, it has 6 O at 2.15 to 2.80 Å, where Pb had 6 O at 2.41 to 2.77 Å, and lies 0.3 Å off the site.", "The defect's own relaxation in DD-RSH-CAM gained 0.11 eV at +1, 0.07 eV at 0 and 0.03 eV at −1.", "The following capture's numbers are only for information, and aren't settled, since one of its two states isn't counted as stable. At a charge of 0 the defect can capture an electron from the conduction-band bottom, which frees 3.27 eV. The atoms then move, by 6.1 amu^½ Å in mass-weighted distance, and give 1.34 eV to phonons, so the emission peaks at 1.93 eV. Of that relaxation, 0.32 eV is the correction for the cell's size, mostly for the ions' polarisation beyond it. The motion and its forces are only those within the cell. By the forces that set off that motion, the phonons' mean energy is 45 meV, and so the Huang–Rhys factor is 30. That makes the band 0.58 eV wide at half its height in the cold, and 0.69 eV at 300 K. The two states' parabolas cross 0.70 eV up, which is the classical barrier to capture without light. Any error in DD-RSH-CAM's gap passes into these energies. This capture is at the level (0/−1), 1.11 eV above the valence-band top and 3.27 eV below the conduction-band bottom. That isn't among the levels above, since the state at a charge of 0 misses being stable by 0.33 eV where it comes nearest. In that state, with one unpaired electron and 41% of the atoms' spin on one Tl, it has 6 O at 2.44 to 2.90 Å, where Pb had 6 O at 2.41 to 2.77 Å.", "The levels on the other site are only for information, and are from r²SCAN's energies in the first supercell, counted from HSE06's valence-band top. On Pb1 it costs 0.04 eV more in mid-gap, and has (+1/−1) at 0.99 eV.", "The remaining notes are on the crystal's structure and ground state.", "The ground state's band edges weren't searched for again with spin–orbit coupling, so its gap with that may be too wide."]}, "run_times": {"this_property": ["Our DFT code, r²SCAN DFPT permittivity and Born charges with their ground state (40 atoms, 16 k-points, further k-points of its own for the field's response): 35 s on 16 vCPUs (AMD EPYC).", "Our DFT code, RPA@r²SCAN dielectric matrix at one q-point with its ground state (40 atoms, 2 k-points, 2,400 empty bands, 100 eV screening cutoff): 3.2 min on 16 vCPUs (AMD EPYC).", "Our DFT code, DD-RSH-CAM single point (40 atoms, 18 k-points): 2.2 min on 32 vCPUs (AMD EPYC).", "Our DFT code, DD-RSH-CAM's screened stand-in single point with band energies (40 atoms, 18 k-points, bands at 5 k-points): 4.5 min on 32 vCPUs (AMD EPYC).", "Our DFT code, r²SCAN single point (40 atoms, 16 k-points): 17 s on 4 vCPUs (AMD EPYC).", "Our DFT code, HSE06 single point with band energies (40 atoms, 18 k-points, bands at 5 k-points): 3.3 min on 32 vCPUs (AMD EPYC).", "Our DFT code, r²SCAN single point with band energies (40 atoms, 32 k-points, bands at 4 k-points): 9 s on 16 vCPUs (AMD EPYC).", "Our DFT code, r²SCAN DFPT Γ-point phonons, permittivity and Born charges with their ground state (40 atoms, 16 k-points, further k-points of its own for the field's response): 2.6 min on 16 vCPUs (AMD EPYC).", "Our DFT code, r²SCAN DFPT Γ-point phonons with their ground state (40 atoms, 72 k-points): 5.9 min on 16 vCPUs (AMD EPYC).", "pydefect, finite-size charge corrections, 43 runs: 2 to 7 s each on 4 vCPUs (AMD EPYC), summing to 2.2 min.", "Its runs, timed or not, include those on the perfect crystal, and the semilocal search for the defect's structures."]}}